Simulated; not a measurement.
{"formula": "ScAgSb2", "space_group": "P4/nmm", "property": "Mössbauer parameters", "of": {"nucleus": "121Sb"}, "method": {"name": "r²SCAN", "program": "dft", "known_error": "In our tests its isomer shifts missed 16 measured ones by 0.5 mm/s on average, and its quadrupole couplings missed 83 measured ones of various elements, three of them Sb's, by 10% in the median."}, "notes": ["The parameters are for atoms at rest. Velocities are for the γ ray of 37.13 keV. The coupling is eQVzz, for the ground level's tabulated quadrupole moment Q of −543 mb (Stone, IAEA, INDC(NDS)-0833, 2021). A site's number counts its element's sites in the structure's order.", "The isomer shift is against InSb, from the density at the nucleus by a straight line that is fitted to the measured shifts of 16 sites. In our tests that line put InSb itself at +0.47 mm/s, and not at zero. How well it ranks similar crystals hasn't been tested.", "Spin–orbit coupling is left out, which can move the gradients at and beside Sb. In our tests it moved some heavy elements' by next to nothing, and Bi's in Bi₂Se₃ by over half."], "caution": "Some of these results are doubtful; see the notes after them.", "structure": {"origin_choice": 2, "cell": {"a": 4.181, "c": 10.442}, "sites": [["Sc", "2c", 0.25, 0.25, 0.2723], ["Ag", "2a", 0.75, 0.25, 0], ["Sb", "2b", 0.75, 0.25, 0.5], ["Sb", "2c", 0.25, 0.25, 0.8089]], "relaxed_in": "r²SCAN", "starting_structure": "a calculated one from the Alexandria database"}, "values": {"sites": {"Sb1": {"isomer_shift_mm_per_s": -1.36, "quadrupole_coupling_mm_per_s": 12.65, "Vzz_1e21_V_per_m2": -28.9, "asymmetry": 0, "Vzz_axis": "along c"}, "Sb2": {"isomer_shift_mm_per_s": 0.65, "quadrupole_coupling_mm_per_s": -7.11, "Vzz_1e21_V_per_m2": 16.2, "asymmetry": 0, "Vzz_axis": "along c"}}, "mean_isomer_shift_mm_per_s": -0.36}, "ground_state": {"method": "r²SCAN", "program": "dft", "energy_above_hull_meV_per_atom": 62, "magnetic_order": "none"}, "notes_on_the_results": {"notes": ["At Sb1, a coarser mesh of k-points changes the quadrupole coupling by 0.66 mm/s.", "By Löwdin's projections, Sb1's valence shell holds 1.69 s and 3.45 p electrons, of which the p orbital along the axis of Vzz holds 1.40 electrons, and the two across it 1.02 each on average; Sb2's valence shell holds 1.68 s and 4.03 p electrons, of which the p orbital along the axis of Vzz holds 1.27 electrons, and the two across it 1.38 each on average. These counts move charge from anions to cations, so they compare only between sites with like neighbours, and to about 0.03 electron. In our tests such counts followed large changes of a gradient, but not always those of about 10%. In a few test crystals an s electron was worth about −19 mm/s of shift, and a p electron +1."]}, "run_times": {"this_property": ["r²SCAN single point with electric field gradients (8 atoms, 2,250 k-points): 15 s on 16 vCPUs (AMD EPYC).", "r²SCAN single point with electric field gradients (8 atoms, 968 k-points): 21 s on 4 vCPUs (AMD EPYC).", "r²SCAN single point (8 atoms, 486 k-points): 23 s on 4 vCPUs (AMD EPYC).", "Together these used 6.9 vCPU-minutes."]}}